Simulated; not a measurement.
{"formula": "W2O3(PO4)2", "space_group": "Pnnm", "property": "electric field gradients and quadrupole couplings", "method": {"name": "r²SCAN", "program": "dft", "known_error": "In our tests on 74 crystals, 83 quadrupole couplings of various elements lay typically 10% from the measured ones, and within 25% four times in five, though small ones can be far off."}, "notes": ["The gradients are for atoms at rest. Vzz is the tensor's principal value of largest size. A coupling is the size of eQVzz/h, for the isotope's tabulated quadrupole moment Q (Stone, IAEA, INDC(NDS)-0833, 2021). A site's number counts its element's sites in the structure's order.", "Spin–orbit coupling is left out, which can move the gradients at and beside W. In our tests it moved some heavy elements' by next to nothing, and Bi's in Bi₂Se₃ by over half.", "We haven't compared a gradient at W with measurement, so the known error doesn't cover it.", "The remaining notes are on the crystal's structure and ground state.", "The gap in r²SCAN is typically 20 to 30% too narrow, by our tests."], "caution": "Some of these results are doubtful; see the notes after them.", "values": {"sites": {"W": {"Vzz_1e21_V_per_m2": 15.8, "asymmetry": 0.93}, "P": {"Vzz_1e21_V_per_m2": -1.95, "asymmetry": 0.46}, "O1": {"Vzz_1e21_V_per_m2": -6.63, "asymmetry": 0.75, "Vzz_axis": "at 88° to its shortest bond (to W)", "isotope": "17O", "quadrupole_coupling_size_MHz": 4.1, "highest_NQR_line_MHz": 1.13}, "O2": {"Vzz_1e21_V_per_m2": -6.56, "asymmetry": 0.3, "Vzz_axis": "towards a neighbouring W", "isotope": "17O", "quadrupole_coupling_size_MHz": 4.06, "highest_NQR_line_MHz": 1.2}, "O3": {"Vzz_1e21_V_per_m2": 10.0, "asymmetry": 0.23, "Vzz_axis": "towards a neighbouring P", "isotope": "17O", "quadrupole_coupling_size_MHz": 6.21, "highest_NQR_line_MHz": 1.84}, "O4": {"Vzz_1e21_V_per_m2": 10.5, "asymmetry": 0.18, "Vzz_axis": "towards a neighbouring P", "isotope": "17O", "quadrupole_coupling_size_MHz": 6.5, "highest_NQR_line_MHz": 1.94}, "O5": {"Vzz_1e21_V_per_m2": 10.3, "asymmetry": 0.12, "Vzz_axis": "towards a neighbouring P", "isotope": "17O", "quadrupole_coupling_size_MHz": 6.38, "highest_NQR_line_MHz": 1.91}}}, "structure": {"cell": {"a": 7.652, "b": 7.824, "c": 6.345}, "sites": [["W", "4g", 0.1821, 0.1598, 0], ["P", "4g", 0.3846, 0.7459, 0], ["O", "2a", 0, 0, 0], ["O", "4g", 0.061, 0.3398, 0], ["O", "4g", 0.3314, 0.9299, 0], ["O", "4g", 0.4136, 0.2708, 0], ["O", "8h", 0.1877, 0.1468, 0.3079]], "relaxed_in": "r²SCAN", "starting_structure": "a calculated one from the Materials Project"}, "ground_state": {"method": "r²SCAN", "program": "dft", "energy_above_hull_meV_per_atom": 14, "magnetic_order": "none"}, "notes_on_the_results": {"notes": ["By Löwdin's projections, O3's p orbital along the axis of Vzz holds 1.56 electrons, and the two across it 1.78 each on average; O4's p orbital along the axis of Vzz holds 1.53 electrons, and the two across it 1.76 each on average; O5's p orbital along the axis of Vzz holds 1.52 electrons, and the two across it 1.75 each on average. These counts move charge from anions to cations, so they compare only between sites with like neighbours, and to about 0.03 electron. In our tests such counts followed large changes of a gradient, but not always those of about 10%.", "Where the asymmetry is near 1, Vzz's sign and axis say little.", "The remaining notes are on the crystal's structure and ground state.", "The crystal lies 14 meV per atom above another structure of this formula, one from the Materials Project in space group Pnma."]}, "run_times": {"this_property": ["r²SCAN single point with electric field gradients (30 atoms, 96 k-points): 6 s on 16 vCPUs (AMD EPYC).", "r²SCAN single point (30 atoms, 96 k-points): 13 s on 16 vCPUs (Intel Xeon).", "Together these used 5.1 vCPU-minutes."]}}